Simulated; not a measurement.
{"formula": "Cu2Au6Ga", "space_group": "P4_2/mnm", "property": "plasma frequency and Fermi velocity", "method": {"name": "r²SCAN", "program": "The DFT code and BoltzTraP2 26.3.1", "known_error": "In our tests on 28 metals, its plasma frequencies missed the measured ones by 13% in the median and were mostly too high, most of all in the magnets Fe and FeSn, at 1.7 and 2.6 times the measured."}, "notes": ["BoltzTraP2 interpolated the bands from 3354 irreducible k-points. The sums over the Fermi surface are at 300 K, without spin–orbit coupling. The plasma frequency is Drude's, unscreened. All electrons are taken to have one mean free path λ, which isn't calculated. Correlations that make electrons heavier are left out."], "structure": {"cell": {"a": 8.289, "c": 4.177}, "sites": [["Cu", "4f", 0.306, 0.306, 0], ["Au", "4g", 0.3647, 0.6353, 0], ["Au", "8i", 0.02, 0.6766, 0], ["Ga", "2a", 0, 0, 0]], "relaxed_in": "r²SCAN", "starting_structure": "a calculated one from the Alexandria database"}, "values": {"plasma_frequency_eV": 6.48, "rms_fermi_velocity_1e5_m_per_s": 9.51, "resistivity_times_mean_free_path_1e-16_ohm_m2": 11.6, "lowest_plasma_frequency_eV": 6.06, "highest_plasma_frequency_eV": 7.25, "resistivity_times_mean_free_path_along_best_axis_1e-16_ohm_m2": 9.53, "resistivity_times_mean_free_path_along_worst_axis_1e-16_ohm_m2": 13.1}, "ground_state": {"method": "r²SCAN", "program": "dft", "energy_above_hull_meV_per_atom": 13, "magnetic_order": "none"}, "notes_on_the_results": {"notes": ["The plasma frequency is 6.06 eV in the ab plane and 7.25 along c, with a root mean square of 6.48. On their own k-mesh, these sums have 0.28 states per eV and atom at the Fermi level.", "The resistivity times λ is 13.1 × 10⁻¹⁶ Ω m² in the ab plane and 9.53 along c, with a harmonic mean of 11.6."]}, "run_times": {"this_property": ["r²SCAN single point with band energies, 18 runs (18 atoms, 160 k-points): from 13 s (bands at 40 k-points) to 91 s (bands at 320 k-points) on 16 vCPUs, summing to 14 min.", "BoltzTraP2, band interpolation and Boltzmann transport, 5 runs (18 atoms, 8 bands): from 5 s (40 irreducible k-points) to 20 s (1,248 irreducible k-points) on 4 vCPUs (AMD EPYC), summing to 57 s.", "BoltzTraP2, band interpolation and Boltzmann transport (18 atoms, 8 bands, 3,354 irreducible k-points): 77 s on 32 vCPUs (AMD EPYC).", "Together these used 4.4 vCPU-hours."]}}